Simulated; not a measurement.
{"formula": "Mg2Ge", "space_group": "Fm-3m", "property": "a calculation that gave no result", "of": {"calculation": "a search for hops in a learned potential", "settings": {"ion": "Ge", "by": "interstitial"}}, "method": {"name": "a search for hops in a learned potential, for the crystal as relaxed in r²SCAN", "program": "UPET 0.3.1, and the DFT code"}, "caution": "The crystal's structure or ground state is in some doubt; see the notes after the results.", "structure": {"cell": {"a": 6.367}, "sites": [["Mg", "8c", 0.25, 0.25, 0.25], ["Ge", "4a", 0, 0, 0]], "relaxed_in": "r²SCAN", "starting_structure": "a measured one from the Crystallography Open Database"}, "ground_state": {"method": "r²SCAN", "program": "dft", "energy_above_hull_meV_per_atom": 0, "magnetic_order": "none"}, "notes_on_the_results": {"notes": ["No barrier is given for interstitial Ge, since the learned potential PET-MAD lets the extra Ge bond to another, as a neutral atom would and an ion wouldn't, so it may have missed the ion's own hops. So DFT had no sound path to calculate. The search ran in the learned potential PET-MAD, in a supercell of 48 atoms that repeats every 11.0 Å, with the crystal's lattice held. The interstitial and its saddles were then relaxed again in a cell of 192 atoms (18.0 Å), whose energies are given. The potential has no notion of charge. The interstitial is at (0.00, 0.01, 0.48), with 8 Mg at 2.73 to 2.99 Å and 5 Ge at 2.92 to 3.38 Å. Energies are counted from the interstitial's lowest form. The hops are one in which 2 atoms move together, by 3.14 and 2.99 Å, with its saddle at 1.35 eV; one of 4.50 Å along ⟨110⟩, at 1.35 eV; one in which 2 atoms move together, by 3.39 and 2.99 Å, at 1.36 eV. As the potential relaxes them, without DFT, the hops that it followed to a saddle cross the crystal in all three directions at 1.35 eV. That figure doesn't count as a value. As the potential relaxes it, a form of the interstitial has equivalent places 0.5 Å apart, which the search counts as one. No saddle was sought for the step between them, so if the path needs that step, the barrier may be higher. Every barrier, place, length and energy here, but the perfect crystal's, comes from structures that the learned potential relaxed and DFT didn't. In the supercell the potential has 1.23 eV for the saddle that limits its own easiest path, and on the same structures, with no atom moved, a second potential, PET-OMat, has 1.44 eV.", "The remaining notes are on the crystal's structure and ground state.", "In r²SCAN, a gap as narrow as this crystal's is often half the real one, or less."]}, "run_times": {"this_calculation": ["The learned potential PET-MAD, relaxations and nudged elastic bands for an interstitial's hops (49 atoms, at least 3 paths, minima and saddles relaxed again with 193 atoms): 80 s on 16 vCPUs (Intel Xeon)."]}}